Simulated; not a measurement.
{"formula": "BaAl4O7", "space_group": "Pmn2_1", "property": "spontaneous polarisation and its reversal", "method": {"name": "r²SCAN, by the Berry phase along a path from a relaxed non-polar structure, at 0 K", "program": "The DFT code, with our own scripts for that structure, the path, the branch and the barrier", "known_error": "In our tests on 22 ferroelectric phases, the polarisation at 0 K was typically 28% from the one measured at finite temperature and usually too high, by half or more in all five with barriers under 5 meV per atom. At worst it was 6.6 times the measured one in SrBi₂Ta₂O₉ and 3.5 times in Sn₂P₂S₆, or 1.9 and 2.3 times other published values, which we took up only after seeing those misses. No measurement tests the barrier or the field."}, "notes": ["The polarisation by this route is the change from the reference, a non-polar structure halfway to the reversed crystal, on the one branch that the Berry phase follows over 8 points of a path from there to the crystal, which are interpolated and not relaxed. It is the charge that this route carries, and one that moves other atoms, or turns whole molecules, can give another size or the opposite sign.", "The reference was relaxed with its symmetry held, and is given with its own axes, origin and order of sites.", "The shifts of the crystal's sites run from the reference to the crystal, and are measured from the mean of the O atoms.", "The ideal field comes from the path's steepest slope of the energy against the polarisation, with the whole crystal turning over at once. Real crystals switch at far lower fields, by moving the walls between domains, if they don't break down first.", "Of four far references that were found, DFT was given only the two that a learned potential, PET-OMat, chose after relaxing each itself. No value here is the potential's.", "The remaining notes are on the crystal's structure and ground state.", "The gap in r²SCAN is typically 20 to 30% too narrow, by our tests."], "caution": "Some of these results are doubtful; see the notes after them.", "values": {"spontaneous_polarisation_μC_per_cm2": null, "switching_barrier_upper_bound_meV_per_atom": 73.7, "polar_well_depth_upper_bound_meV_per_atom": 34.7, "ideal_switching_field_upper_bound_MV_per_cm": 36.2, "polarisation_by_this_route_μC_per_cm2": 85.9, "its_components_along_the_axes_μC_per_cm2": {"c": 85.9}, "quanta_between_branches_μC_per_cm2": {"c": 24.3}, "shifts_along_the_polarisation_Å": {"Ba": 0.71, "Al1": 0.61, "Al2": 0.56, "O1": 0.05, "O2": -0.13, "O3": 0.25, "O4": -0.15}, "reference_band_gap_eV": 5.05, "reference_energy_above_the_crystal_meV_per_atom": 34.7, "reference_structure": {"space_group": "Pmmn", "origin_choice": 2, "cell": {"a": 3.795, "b": 13.544, "c": 5.521}, "sites": [["Ba", "2a", 0.25, 0.25, 0.1391], ["Al", "4e", 0.25, 0.5089, 0.8154], ["Al", "4e", 0.25, 0.632, 0.3492], ["O", "2b", 0.25, 0.75, 0.2138], ["O", "4e", 0.25, 0.1102, 0.6837], ["O", "4e", 0.25, 0.5154, 0.1478], ["O", "4e", 0.25, 0.6237, 0.6723]]}}, "structure": {"cell": {"a": 12.823, "b": 5.151, "c": 4.902}, "sites": [["Ba", "2a", 0, 0.1774, 0], ["Al", "4b", 0.1188, 0.6794, 0.4802], ["Al", "4b", 0.2495, 0.1781, 0.4708], ["O", "2a", 0, 0.7966, 0.3668], ["O", "4b", 0.1324, 0.735, 0.8288], ["O", "4b", 0.1365, 0.3515, 0.4076], ["O", "4b", 0.2232, 0.8641, 0.3259]], "relaxed_in": "r²SCAN", "starting_structure": "a calculated one from the Alexandria database"}, "ground_state": {"method": "r²SCAN", "program": "dft", "energy_above_hull_meV_per_atom": 38, "magnetic_order": "none"}, "notes_on_the_results": {"notes": ["The polarisation is given as this route's and not as the crystal's, since another route gives a different one, and might be the easier if the paths were relaxed.", "The path has a hump, 51% of the way from the crystal to the reference. It may be far smaller or absent on a better path, and another route could be easier. Without the hump, the barrier would be the reference's own height.", "The path has a gap at every point that was calculated.", "Another reference, in space group Pmmn, lies 68.6 meV per atom above the crystal. Its unrelaxed path's barrier is 99.6 meV per atom. By that route the polarisation would be 11.1 μC/cm² along −c, since other atoms end in other places, and so more or less charge is carried across the crystal.", "Another reference, in space group P2/c, lies 147 meV per atom above the crystal. Its unrelaxed path's barrier is 411 meV per atom. By that route the polarisation would be 35.4 μC/cm² along −c, since other atoms end in other places, and so more or less charge is carried across the crystal.", "Another reference, in space group Pmmm, lies 438 meV per atom above the crystal. Its unrelaxed path's barrier is 438 meV per atom. It gives the same polarisation.", "The search went on to far references, which take a large shear, or a shift of over 1.2 Å for some atom or 0.56 Å as a root mean square. Their paths' values are printed only for comparison, since a real crystal may well not switch by so long a route.", "A far one, in space group C222_1, lies 1052 meV per atom above the crystal. Its unrelaxed path's barrier is 1448 meV per atom, and it carries 23.2 μC/cm².", "A far one, in space group C222_1, lies 1317 meV per atom above the crystal. It gives no polarisation, since on the way to it the gap closes, or falls under 0.15 eV, in r²SCAN (whose gaps are usually too narrow).", "The remaining notes are on the crystal's structure and ground state.", "Another structure of this formula, one built by analogy with a form of SrAl₄O₇, in space group C2/c, lies 21 meV per atom below the crystal."]}, "run_times": {"this_property": ["r²SCAN relaxation, 10 runs (24 atoms): from 7 s (32 k-points, 2 steps) to 20 s (40 k-points, 14 steps) on 16 vCPUs, summing to 2.1 min.", "r²SCAN single point, 3 runs (24 atoms): from 21 s (140 k-points) to 36 s (120 k-points) on 4 vCPUs (AMD EPYC), summing to 90 s.", "r²SCAN single point, 3 runs (24 atoms): from 8 s (100 k-points) to 13 s (120 k-points) on 16 vCPUs (AMD EPYC), summing to 32 s.", "r²SCAN single point with band energies, 9 runs (24 atoms): from 8 s (32 k-points, bands at 14 k-points) to 25 s (80 k-points, bands at 86 k-points) on 16 vCPUs (AMD EPYC), summing to 2.0 min.", "r²SCAN single point with band energies, 5 runs (24 atoms): from 22 s (32 k-points, bands at 26 k-points) to 36 s (80 k-points, bands at 4 k-points) on 4 vCPUs (AMD EPYC), summing to 2.3 min.", "r²SCAN single point with Berry-phase polarisation, 23 runs (24 atoms): from 46 s to 90 s (both of those: 70 k-points) on 4 vCPUs (AMD EPYC), summing to 26 min.", "r²SCAN single point with Berry-phase polarisation, 24 runs (24 atoms): from 34 s to 80 s (both of those: 150 k-points) on 16 vCPUs (AMD EPYC), summing to 22 min.", "The learned potential PET-OMat, screening of polarisation-switching paths (24 atoms, 4 paths): 35 s on 4 vCPUs (Intel Xeon).", "r²SCAN single point with Berry-phase polarisation, stopped by an error, 2 runs (24 atoms, 150 k-points): 34 to 41 s each on 16 vCPUs (AMD EPYC).", "Together these used 9.5 vCPU-hours."]}}